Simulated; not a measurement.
{"material": "amorphous SiO₂/largely crystalline HfO₂ with an oxide layer of 75% Ga and 25% Pr", "family": "dipole layers between amorphous silica and largely crystalline hafnia", "design": {"dopant": "Ga", "codopant": "Pr", "share": 25}, "added_cations_1e14_per_cm2": {"Ga": 5.44, "Pr": 1.81}, "method": "Learned potentials made this structure. NEP89 quenched the two films, and PET-MAD relaxed them, and then, with every mass set to 25 u, melted the middle of the stack at 5000 K, held it at 3200 K for 4.5 ps, cooled it to 1400 K in 9 ps and then to 100 K, and relaxed it. r²SCAN in our DFT code at 500 eV (PAW, Γ point, dipole correction) then relaxed it for up to 12 steps, towards 0.12 eV/Å. Atoms tagged 0 stayed where the potentials put them, and those tagged 2 moved as one body. The undoped stacks' and crystalline oxides' values were calculated beforehand in our DFT code, with the same PAW files. A threshold shift is the vacuum step of a blank, which is the same stack with a layer of HfO₂, less this stack's. The learned potential is poor for open 4f shells, so it melted La in place of Pr, and only the DFT relaxation tells the two apart. There Pr is trivalent, with its 4f electrons held in the core, so their levels are left out of the gap.", "check_against_measurements": "This method missed its check: for six elements, differences between mean shifts were 0.32 V off, where 0.25 was allowed and predicting no change gives 0.44. That supports a large change's direction, and not its size. The other quantities are unchecked. No measured shift was compared for Ga. No measured shift was compared for Pr.", "limits": "There is no silicon channel, gate metal or fixed charge, and the layer was put at the interface by hand. The potentials have no explicit long-range electrostatics. PET-MAD's energies favour large dipoles more than r²SCAN's do, so it probably exaggerates differences between layers. The slab's free faces can set its gap. The melt's height is fixed by an assumed volume for each oxide, which the added thickness mostly repeats.", "note": "This is one small glass. Its step scatters from glass to glass by 0.6 to 1.2 V, depending on the layer, so only the mean of many is a prediction. A state's shares are as our DFT code divides it among the atoms, and another division would give other shares.", "caution": "Some of these results are doubtful; see the notes after them.", "zero_of_the_shifts": "The blank only adds HfO₂ to HfO₂, which should shift nothing, yet its vacuum step lies 0.26 ± 0.05 V from that of the stack with no layer, for an unknown cause. So the zero of these shifts is unsure by about that much, and those from the blank were mostly more negative than the measured ones. This layer's mean shift is negative from the blank and positive from the stack with no layer, so the calculation doesn't show which way it moves a threshold.", "threshold_shift_of_all_cells_V": {"mean": -0.034, "standard_error": 0.068, "cells": 127, "mean_from_the_stack_with_no_layer": 0.227}, "r2SCAN": {"vacuum_step_hafnia_less_silica_eV": -2.497, "slab_gap_eV": 3.764, "highest_filled_state_shares": {"O": 0.95, "Si": 0.03, "Hf": 0.0, "Ga": 0.01, "Pr": 0.0}, "lowest_empty_state_shares": {"O": 0.41, "Si": 0.0, "Hf": 0.58, "Ga": 0.01, "Pr": 0.0}, "threshold_shift_V": 0.853, "largest_force_left_eV_per_angstrom": 0.101, "dopants": {"Ga": {"effective_coordination_number": 4.31, "oxygen_bond_angstrom": 1.875, "share_of_its_oxygens_on_Si": 0.32, "share_of_its_oxygens_on_Hf": 0.6}, "Pr": {"effective_coordination_number": 4.8, "oxygen_bond_angstrom": 2.378, "share_of_its_oxygens_on_Si": 0.33, "share_of_its_oxygens_on_Hf": 0.44}}, "Si_O_Si_bridges": 41, "oxygens_on_one_Si": 14, "O_O_bonds": 0}, "structure_from_the_learned_potentials": {"cell_angstrom": [10.5, 10.5, 29.0], "elements": "O O O O O O Si Si Si O O O Si O Si Si Si Si O O O O O Si O O O Si O O Si O O O Si O O O Si O O Si O O O O O Si Si O Si O O O O O Si O O Si O Si O Si Si Si O O Si O O O O Hf Hf O Hf Hf O O Hf O O O Hf O O O O O O O Hf O Hf O O O O O Hf Hf O O O Hf Hf Hf O Hf O Hf O O O Hf O Hf O O O O O Hf O O O O O Hf O O Hf O Hf O O O Hf O O Hf Hf O O Ga Ga O Pr Pr O Ga O O Ga O O O O O O Ga Ga O", "tags": "11001100000011010001100001110101101101101100000100001011100001010101011112222112122221212122212121222122211211112112121221211112221211111111221211111111111111111111", "positions_angstrom": [[2.656, 7.164, 12.817], [2.831, 4.681, 13.421], [2.245, 6.961, 6.111], [9.739, 0.756, 5.324], [10.362, 9.36, 12.379], [6.878, 10.188, 10.473], [4.377, 3.445, 6.892], [8.325, 4.834, 6.673], [2.793, 5.748, 7.04], [3.972, 4.904, 6.26], [1.731, 2.239, 8.963], [9.006, 8.667, 5.652], [4.126, 7.769, 12.353], [4.087, 7.842, 10.711], [6.05, 4.673, 8.901], [7.266, 0.402, 11.871], [5.438, 9.182, 6.729], [8.047, 7.608, 6.449], [8.058, 1.578, 7.095], [3.911, 1.946, 13.333], [2.981, 5.516, 10.801], [2.16, 9.079, 7.862], [0.265, 2.458, 6.901], [9.608, 6.411, 8.684], [4.755, 3.789, 8.453], [6.974, 3.868, 10.0], [5.448, 9.96, 16.585], [0.756, 10.197, 11.351], [3.973, 8.956, 6.054], [8.591, 4.441, 12.026], [6.451, 1.424, 6.973], [7.97, 1.864, 11.567], [0.324, 0.607, 14.602], [10.213, 9.863, 7.532], [9.959, 4.895, 11.177], [10.406, 3.666, 10.249], [1.187, 9.284, 5.454], [5.485, 5.963, 9.668], [5.506, 2.266, 13.413], [9.506, 5.06, 7.786], [9.39, 6.099, 10.246], [0.352, 1.851, 15.616], [5.422, 9.258, 8.372], [1.712, 4.614, 7.511], [3.032, 2.526, 6.779], [6.487, 8.022, 6.322], [5.645, 2.652, 6.261], [3.934, 6.46, 9.859], [9.346, 2.083, 6.235], [3.34, 6.514, 8.352], [2.411, 8.58, 6.326], [6.914, 4.845, 7.52], [7.616, 4.972, 15.207], [8.411, 7.38, 8.058], [2.121, 0.024, 12.085], [0.116, 1.104, 10.798], [0.977, 2.427, 10.435], [0.404, 7.352, 8.455], [8.251, 6.157, 5.736], [1.647, 2.975, 7.534], [6.047, 0.08, 6.169], [2.267, 5.653, 12.291], [5.942, 1.275, 8.506], [7.42, 3.389, 11.474], [10.173, 9.781, 5.911], [5.596, 10.483, 9.453], [8.738, 3.546, 5.751], [4.337, 0.317, 10.36], [0.667, 8.96, 8.476], [6.169, 3.508, 12.546], [0.774, 9.308, 10.009], [2.138, 1.745, 19.108], [9.447, 2.659, 15.506], [2.014, 4.426, 22.143], [9.011, 4.42, 22.149], [0.262, 0.284, 21.851], [0.268, 7.009, 23.244], [7.202, 7.843, 19.622], [7.912, 9.974, 13.006], [7.265, 5.535, 21.864], [8.949, 0.001, 18.11], [7.265, 0.286, 21.858], [5.517, 5.866, 23.675], [0.247, 3.006, 21.66], [3.764, 1.756, 23.244], [7.657, 8.849, 17.952], [2.012, 0.616, 23.661], [5.389, 6.897, 20.085], [5.511, 3.054, 23.629], [9.016, 9.394, 20.003], [2.022, 8.309, 23.607], [3.781, 8.258, 21.656], [0.259, 1.758, 23.243], [9.235, 1.613, 19.436], [3.772, 7.011, 23.244], [6.124, 2.343, 14.887], [9.018, 8.306, 23.621], [8.548, 10.305, 16.009], [2.018, 5.869, 23.667], [2.006, 3.056, 23.61], [5.518, 9.671, 22.14], [0.165, 7.986, 19.585], [9.014, 0.611, 23.669], [3.767, 0.286, 21.849], [5.522, 8.308, 23.619], [7.249, 2.596, 19.488], [8.944, 5.368, 18.418], [5.517, 4.42, 22.152], [2.029, 9.196, 16.382], [3.731, 3.029, 19.577], [1.969, 4.153, 20.055], [1.954, 5.527, 17.966], [5.509, 0.611, 23.667], [3.778, 4.479, 18.133], [9.008, 6.776, 19.893], [7.262, 1.757, 23.251], [7.183, 1.008, 18.175], [9.013, 9.67, 22.142], [8.996, 4.099, 20.001], [9.02, 5.864, 23.673], [3.772, 3.007, 21.663], [9.928, 7.955, 15.014], [3.769, 5.533, 21.859], [1.828, 10.393, 18.05], [4.299, 9.197, 13.1], [5.631, 4.122, 19.937], [2.052, 6.479, 16.261], [9.005, 3.054, 23.627], [7.26, 3.004, 21.666], [2.016, 9.675, 22.136], [7.081, 6.161, 18.286], [0.264, 5.532, 21.858], [3.807, 8.159, 19.522], [5.204, 1.708, 19.321], [0.366, 2.834, 19.49], [1.831, 9.414, 19.951], [6.524, 7.822, 15.218], [0.118, 9.254, 18.004], [9.579, 9.706, 14.137], [5.671, 9.399, 19.901], [0.262, 8.257, 21.658], [7.27, 7.011, 23.251], [7.636, 3.212, 15.846], [7.271, 8.255, 21.661], [1.622, 2.73, 15.156], [0.705, 7.792, 16.282], [3.886, 0.247, 12.115], [4.278, 7.081, 17.831], [4.077, 8.141, 15.653], [7.363, 6.516, 13.62], [5.867, 0.894, 12.593], [7.072, 9.216, 16.196], [0.624, 5.483, 12.126], [0.3, 4.204, 18.026], [2.329, 2.949, 13.462], [2.033, 6.93, 19.403], [0.387, 1.27, 17.205], [7.669, 3.662, 17.823], [3.714, 9.857, 18.371], [1.888, 2.816, 11.687], [10.451, 6.713, 17.807], [5.302, 5.633, 18.688], [5.488, 0.092, 18.358], [5.289, 6.794, 12.907]]}, "structure_after_r2SCAN": {"cell_angstrom": [10.5, 10.5, 29.0], "elements": "O O O O O O Si Si Si O O O Si O Si Si Si Si O O O O O Si O O O Si O O Si O O O Si O O O Si O O Si O O O O O Si Si O Si O O O O O Si O O Si O Si O Si Si Si O O Si O O O O Hf Hf O Hf Hf O O Hf O O O Hf O O O O O O O Hf O Hf O O O O O Hf Hf O O O Hf Hf Hf O Hf O Hf O O O Hf O Hf O O O O O Hf O O O O O Hf O O Hf O Hf O O O Hf O O Hf Hf O O Ga Ga O Pr Pr O Ga O O Ga O O O O O O Ga Ga O", "tags": "11001100000011010001100001110101101101101100000100001011100001010101011112222112122221212122212121222122211211112112121221211112221211111111221211111111111111111111", "positions_angstrom": [[2.703, 7.25, 12.776], [2.838, 4.766, 13.401], [2.245, 6.961, 6.111], [9.739, 0.756, 5.324], [10.104, 9.551, 12.231], [6.717, 10.177, 10.481], [4.377, 3.445, 6.892], [8.325, 4.834, 6.673], [2.793, 5.748, 7.04], [3.972, 4.904, 6.26], [1.731, 2.239, 8.963], [9.006, 8.667, 5.652], [4.134, 7.87, 12.169], [3.999, 7.934, 10.55], [6.05, 4.673, 8.901], [7.087, 0.429, 11.843], [5.438, 9.182, 6.729], [8.047, 7.608, 6.449], [8.058, 1.578, 7.095], [3.758, 2.026, 13.216], [2.993, 5.565, 10.797], [2.16, 9.079, 7.862], [0.265, 2.458, 6.901], [9.608, 6.411, 8.684], [4.755, 3.789, 8.453], [7.013, 3.86, 9.953], [5.04, 10.336, 16.128], [0.639, 10.291, 11.273], [3.973, 8.956, 6.054], [8.612, 4.403, 12.009], [6.451, 1.424, 6.973], [7.897, 1.842, 11.586], [0.145, 0.893, 14.394], [10.213, 9.863, 7.532], [9.95, 4.934, 11.168], [10.41, 3.761, 10.175], [1.187, 9.284, 5.454], [5.491, 5.967, 9.669], [5.339, 2.403, 13.307], [9.506, 5.06, 7.786], [9.366, 6.142, 10.255], [0.074, 2.163, 15.366], [5.422, 9.258, 8.372], [1.712, 4.614, 7.511], [3.032, 2.526, 6.779], [6.487, 8.022, 6.322], [5.645, 2.652, 6.261], [3.945, 6.479, 9.827], [9.346, 2.083, 6.235], [3.34, 6.514, 8.352], [2.411, 8.58, 6.326], [6.914, 4.845, 7.52], [7.674, 5.474, 15.098], [8.411, 7.38, 8.058], [1.971, 0.056, 12.094], [0.038, 1.189, 10.688], [0.932, 2.495, 10.381], [0.404, 7.352, 8.455], [8.251, 6.157, 5.736], [1.647, 2.975, 7.534], [6.047, 0.08, 6.169], [2.274, 5.73, 12.266], [5.942, 1.275, 8.506], [7.416, 3.401, 11.437], [10.173, 9.781, 5.911], [5.495, 10.506, 9.416], [8.738, 3.546, 5.751], [4.218, 0.411, 10.279], [0.667, 8.96, 8.476], [6.112, 3.562, 12.425], [0.77, 9.332, 10.0], [1.771, 2.026, 18.68], [9.225, 2.983, 15.057], [1.623, 4.704, 21.673], [8.62, 4.698, 21.679], [-0.129, 0.563, 21.382], [-0.124, 7.288, 22.775], [6.802, 8.112, 19.157], [7.649, 9.893, 12.942], [6.874, 5.813, 21.394], [8.57, 0.296, 17.758], [6.874, 0.564, 21.388], [5.125, 6.144, 23.206], [-0.145, 3.284, 21.19], [3.372, 2.035, 22.774], [7.268, 9.15, 17.519], [1.621, 0.895, 23.192], [4.996, 7.168, 19.661], [5.12, 3.332, 23.159], [8.642, 9.663, 19.566], [1.631, 8.588, 23.138], [3.39, 8.537, 21.186], [-0.133, 2.036, 22.774], [8.816, 1.899, 19.094], [3.381, 7.29, 22.774], [5.838, 2.673, 14.799], [8.626, 8.585, 23.152], [8.192, 10.665, 15.647], [1.627, 6.148, 23.198], [1.614, 3.334, 23.14], [5.126, 9.949, 21.67], [-0.22, 8.246, 19.128], [8.622, 0.89, 23.199], [3.375, 0.564, 21.38], [5.131, 8.586, 23.149], [6.863, 2.874, 19.057], [8.541, 5.661, 17.908], [5.126, 4.699, 21.682], [1.659, 9.443, 15.986], [3.338, 3.316, 19.108], [1.557, 4.444, 19.565], [1.553, 5.745, 17.529], [5.117, 0.889, 23.197], [3.4, 4.782, 17.678], [8.614, 7.063, 19.399], [6.87, 2.036, 22.781], [6.795, 1.253, 17.828], [8.622, 9.949, 21.672], [8.615, 4.406, 19.526], [8.629, 6.142, 23.203], [3.38, 3.285, 21.193], [9.542, 8.172, 14.726], [3.378, 5.812, 21.389], [1.454, 10.671, 17.652], [4.23, 9.301, 12.926], [5.239, 4.413, 19.488], [1.742, 6.722, 15.839], [8.613, 3.333, 23.157], [6.868, 3.282, 21.196], [1.624, 9.953, 21.666], [6.674, 6.421, 17.85], [-0.128, 5.81, 21.388], [3.43, 8.429, 19.063], [4.797, 2.008, 18.861], [-0.045, 3.1, 19.001], [1.435, 9.69, 19.502], [6.137, 8.105, 14.982], [-0.267, 9.535, 17.569], [9.374, 9.987, 13.98], [5.282, 9.683, 19.45], [-0.13, 8.535, 21.189], [6.878, 7.289, 22.781], [7.453, 3.634, 15.433], [6.88, 8.534, 21.191], [1.447, 2.962, 15.099], [0.402, 8.015, 15.916], [3.724, 0.368, 12.015], [3.974, 7.408, 17.396], [3.708, 8.397, 15.252], [7.382, 7.067, 13.481], [5.749, 0.989, 12.599], [6.67, 9.609, 15.78], [0.628, 5.539, 12.108], [-0.108, 4.462, 17.536], [2.219, 3.07, 13.421], [1.666, 7.207, 18.923], [-0.074, 1.605, 16.957], [7.348, 3.897, 17.387], [3.33, 10.15, 17.947], [1.793, 2.873, 11.666], [10.105, 6.974, 17.368], [4.91, 5.921, 18.238], [5.082, 0.397, 17.913], [5.348, 6.921, 12.588]]}, "notes_on_the_results": {"known_limit": "Where our DFT code holds a lanthanide's 4f shell in the core, it uses pslibrary's PAW files with an added f projector. That projector was set by agreement with VASP, so a repeat in VASP isn't wholly independent. "}, "run_times": ["melt and quench of 2 cells with the learned potential PET-MAD, 64 runs (164 atoms): 2,189 to 5,315 s each on 4 vCPUs (AMD EPYC, Intel Xeon).", "r²SCAN relaxation in our DFT code, 127 runs (164 atoms): 112 to 1,288 s each on 16 vCPUs (AMD EPYC, Intel Xeon).", "HSE06 single point in our DFT code, 4 runs (164 atoms): 423 to 804 s each on 16 vCPUs (AMD EPYC, Intel Xeon).", "r²SCAN relaxation in our DFT code (164 atoms): 599 s on 16 vCPUs (AMD EPYC)."]}